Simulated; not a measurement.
{"formula": "Mg3RuIr2Sn3", "space_group": "P-62m", "property": "Mössbauer parameters", "of": {"nucleus": "99Ru"}, "method": {"name": "r²SCAN", "program": "dft", "known_error": "In our tests its isomer shifts missed 11 measured ones by 0.06 mm/s on average, of a range of 1.9."}, "notes": ["The parameters are for atoms at rest. Velocities are for the γ ray of 89.4 keV. The coupling is eQVzz, for the excited level's tabulated quadrupole moment Q of +231 mb (Stone, IAEA, INDC(NDS)-0833, 2021).", "The isomer shift is against Ru metal, from the density at the nucleus by a straight line that is fitted to the measured shifts of 11 sites. Four of those are complex ions, which we calculated in salts of our own choice. We haven't compared this nucleus's calculated couplings with measured ones.", "Spin–orbit coupling is left out, which can move the gradients at and beside Ir and Sn. In our tests it moved some heavy elements' by next to nothing, and Bi's in Bi₂Se₃ by over half."], "values": {"sites": {"Ru": {"isomer_shift_mm_per_s": -0.53, "quadrupole_coupling_mm_per_s": 0.74, "Vzz_1e21_V_per_m2": 9.59, "asymmetry": 0, "Vzz_axis": "along c"}}}, "structure": {"cell": {"a": 7.547, "c": 3.252}, "sites": [["Mg", "3f", 0.3853, 0, 0], ["Ru", "1a", 0, 0, 0], ["Ir", "2d", "1/3", "2/3", 0.5], ["Sn", "3g", 0.7158, 0, 0.5]], "relaxed_in": "r²SCAN", "starting_structure": "a calculated one from the Alexandria database"}, "ground_state": {"method": "r²SCAN", "program": "dft", "energy_above_hull_meV_per_atom": 49, "magnetic_order": "none"}, "notes_on_the_results": {"notes": ["By Löwdin's projections, Ru's d orbitals hold 7.76 electrons, and dxy + dx²−y² − (dxz + dyz)/2 − dz² is +0.29, with z along the axis of Vzz. These counts move charge from anions to cations, so they compare only between sites with like neighbours, and to about 0.03 electron. A positive imbalance makes Vzz more positive, but uneven p orbitals, which aren't counted, often outweigh it."]}, "run_times": {"this_property": ["r²SCAN single point with electric field gradients (9 atoms, 3,025 k-points): 21 s on 16 vCPUs (AMD EPYC).", "r²SCAN single point with electric field gradients (9 atoms, 1,620 k-points): 36 s on 4 vCPUs (AMD EPYC).", "r²SCAN single point (9 atoms, 735 k-points): 31 s on 4 vCPUs (AMD EPYC).", "Together these used 10 vCPU-minutes."]}}